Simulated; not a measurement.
{"formula": "AgGa2Al2", "space_group": "R-3m", "property": "optical response and colour of a metal", "method": {"name": "r²SCAN", "program": "dft", "known_error": "In our tests on 21 metals, its reflectance near 633 nm missed the measured one by 4 percentage points in the median, but by 19 to 28 in copper, TiN and AuAl₂, and in an earlier test by 38 in VN."}, "notes": ["The spectrum is that of independent particles, without local fields or spin–orbit coupling. The free electrons' damping isn't calculated, but taken as 0.1 eV. The transitions between bands are smeared by 0.1 eV, and their lifetimes, which would smooth peaks and dips, are left out.", "A reflectance is a flat surface's at normal incidence, and the colour is that of its mirror reflection in daylight. They and ε are means over polarisations. The film is free-standing and has that mean ε, and the sunlight is AM1.5G. The sphere is far smaller than the wavelength, and a value for a range is a mean over photon energy.", "r²SCAN puts the filled d bands of Ag too high, so any transitions from them begin too low, in a true metal by some tenths of an eV.", "The lowest plasmon is taken as the first energy at which ε₁ rises through zero with an ε₂ under 2, or under 5 if that zero is sharp. The strongest peak of energy loss can lie far higher. Over 8 eV ε₁ often grazes zero, so the plasmon can be many eV wide, and another zero could have counted. Its energy hasn't been tested against measurement."], "values": {"unscreened_plasma_energy_of_free_electrons_eV": 9.32, "least_unscreened_plasma_energy_over_polarisations_eV": 8.89, "polarisation_of_plasmon_and_onset": "none, as they are those of the mean ε", "lowest_plasmon_eV": 13.24, "interband_onset_eV": null, "reflectance_percent": {"450 nm": 90, "550 nm": 90, "633 nm": 90, "650 nm": 90}, "permittivity_at_633_nm": {"ε1": -53, "ε2": 24}, "interband_ε2": {"0.5 eV": 224, "0.75 eV": 121, "1 eV": 96, "1.25 eV": 78, "1.5 eV": 44, "2 eV": 20, "3 eV": 7.2, "5 eV": 1.4}, "plasmonic_quality_−ε1/ε2_at_633_nm": 2.3, "colour_CIELAB": {"L*": 96, "a*": 0, "b*": 0, "C*": 0}, "sunlight_absorbed_by_an_opaque_piece_percent": 10, "daylight_through_a_10_nm_film_percent": 9, "width_of_hyperbolic_range_eV": 0.0, "absorption_of_a_small_sphere_in_water_um2_per_um3": {"400 to 700 nm": 3.0, "700 to 1350 nm": 0.85}, "mean_interband_ε2_from_800_to_2500_nm": 102}, "structure": {"cell": {"a": 2.892, "c": 35.083}, "sites": [["Ag", "3a", 0, 0, 0], ["Ga", "6c", 0, 0, 0.1312], ["Al", "6c", 0, 0, 0.3988]], "relaxed_in": "r²SCAN", "starting_structure": "a calculated one from the Alexandria database"}, "ground_state": {"method": "r²SCAN", "program": "dft", "energy_above_hull_meV_per_atom": 101, "magnetic_order": "none"}, "notes_on_the_results": {"notes": ["The free electrons' plasma energy is 9.32 eV (9.5 across c and 8.9 along c). With the transitions between bands, the lowest plasmon lies at 13.24 eV, where the mean ε₁ rises through zero and ε₂, with the free electrons' part, is 0.48.", "The mean ε₂ of the transitions between bands is already over 1 at 0.3 eV, the lowest energy that is looked at, so no onset is given. A clear window, in which it stays under 1 just above the plasmon, is looked for only where the plasmon lies under 5 eV.", "At 633 nm, depending on the polarisation, it reflects 92% across c and 88% along c, a contrast of 4 points.", "The absorption of a small sphere of it in water has no strong, clear peak between 0.5 and 5 eV, but rises to 52 μm² per μm³ by 5 eV. The sphere's plasmon needs ε₁ near −3.5 and a small ε₂."]}, "run_times": {"this_property": ["r²SCAN single point with independent-particle optics (5 atoms, 675 k-points, 54 bands, k·p interpolation between the k-points): 59 s on 4 vCPUs (AMD EPYC)."]}}